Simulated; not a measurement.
{"formula": "TiFeRuSi", "space_group": "F-43m", "property": "point defect", "of": {"defect": "Si vacancy"}, "method": {"name": "DD-RSH-CAM supercell at one k-point, with the atoms held where r²SCAN left them after a search in PBEsol, and corrected for its size", "program": "VASP 6.6.1, with our DFT code for the band gap and the permittivities, and pydefect 0.10.1 for the correction"}, "notes": ["Charges from +2 to −4 were calculated, in a supercell of 64 atoms whose images lie 10.1 Å apart. There, at one mean-value k-point, away from Γ, VASP relaxed ten defect structures with PBEsol, and then, with r²SCAN, the best at each charge that the defect held. A relaxation stops, often at its first step in the second functional, once it is predicted to gain under 4 meV more in the first or 8 meV in the second, and that gain is counted. One that runs out of steps may have up to 50 meV left. The size correction (after Kumagai and Oba) uses a static permittivity of 52.", "VASP then ran DD-RSH-CAM on one of the defect's structures and on the perfect cell, with the atoms held. Those are the states that were stable in r²SCAN or might become so, and the hybrid hasn't tested any other charge. The valence-band top is the perfect cell's highest level, moved by r²SCAN's step from its k-point to the true top, and the gap of 1.2 eV is DD-RSH-CAM's by our DFT code. DD-RSH-CAM's share of exact exchange falls from 100% at short range to 4% at long range, which is the inverse of the crystal's electronic permittivity, and is half way between at 0.3 Å. Where a band edge is made of d levels whose shell isn't full, DD-RSH-CAM's gap can be far too wide: by 1 to 3 eV in the monoxides from MnO to NiO (Liu et al., 2020, J. Phys.: Condens. Matter 32, 015502). In our tests it is 0.7 eV too wide in TiO₂, whose shell is empty, and in LiCoO₂, whose cobalt has no moment, it is 6.5 eV where HSE06 gives 4.2.", "The remaining notes are on the crystal's structure and ground state.", "r²SCAN puts the magnetic metals Cr, Fe and Co too low in energy beside many of their compounds, so one that has been made can seem unstable, most of all where that element is among its competing phases.", "In an intermetallic compound, boride, carbide or silicide of a transition metal, the gap in r²SCAN can be too wide as well as too narrow."], "caution": "Some of these results are doubtful; see the notes after them.", "structure": {"cell": {"a": 5.821}, "sites": [["Ti", "4a", 0, 0, 0], ["Fe", "4c", 0.25, 0.25, 0.25], ["Ru", "4d", 0.75, 0.75, 0.75], ["Si", "4b", 0.5, 0.5, 0.5]], "relaxed_in": "r²SCAN", "starting_structure": "a calculated one from the Open Quantum Materials Database"}, "values": {"host_band_gap_eV": 1.25, "stable_charges": null, "transition_levels": [{"charges": "0/-1", "above_valence_band_eV": null, "below_conduction_band_eV": null}, {"charges": "-1/-2", "above_valence_band_eV": null, "below_conduction_band_eV": null}, {"charges": "-2/-3", "above_valence_band_eV": null, "below_conduction_band_eV": null}, {"charges": "-3/-4", "above_valence_band_eV": null, "below_conduction_band_eV": null}]}, "ground_state": {"method": "r²SCAN", "program": "our DFT code", "energy_above_hull_meV_per_atom": 39, "magnetic_order": "none"}, "notes_on_the_results": {"notes": ["As the Fermi level rises through the gap, the defect's charge seems to go from 0 to −1, then −2, then −3, then −4. (0/−1) isn't settled: at a charge of 0, a further hole may well be held like the one before it, but this method can't show by how much. (−1/−2) isn't settled: at a charge of −1, a further hole may well be held like the one before it, but this method can't show by how much. (−2/−3) isn't settled: at a charge of −2, a further hole may well be held like the one before it, but this method can't show by how much. (−3/−4) isn't settled: at a charge of −3, its hole might trap itself in so polar a crystal, and no distortion that would trap it was calculated. It isn't known whether the defect can turn positive.", "Counting from the valence-band top, the study from r²SCAN's energies, in HSE06's gap of 1.4 eV, has (0/−1) not settled; (−1/−2) not settled; (−2/−3) not settled; (−3/−4) not settled. Not all of that study's levels are settled.", "At a charge of −4, its 4 nearest Fe (at first 2.52 Å away) move about 0.05 Å outwards, its 4 nearest Ru (at first 2.52 Å away) move by under 0.05 Å on average, and its 6 nearest Ti (at first 2.91 Å away) move about 0.05 Å inwards.", "At a charge of −4, DD-RSH-CAM leaves a force of 1.0 eV/Å, net of any in the perfect cell, on an atom, so that state might gain up to some tenths of an eV by relaxing."], "on_the_method": {"known_error": "This sort of defect wasn't checked systematically, but donors' levels deeper than 0.1 eV were 0.4 eV from measured ones on average, and anion vacancies' 0.2 eV."}}, "run_times": {"this_property": ["Our DFT code, r²SCAN DFPT permittivity and Born charges with their ground state (4 atoms, 9×9×9 k-mesh, further k-points of its own for the field's response): 26 s on 4 vCPUs (Intel Xeon).", "Our DFT code, RPA@r²SCAN dielectric matrix at one q-point with its ground state (4 atoms, 2×2×2 k-mesh, 443 empty bands, 150 eV screening cutoff): 5 s on 4 vCPUs (Intel Xeon).", "Our DFT code, DD-RSH-CAM single point (4 atoms, 7×7×7 k-mesh): 13 s on 16 vCPUs (AMD EPYC).", "Our DFT code, DD-RSH-CAM's screened stand-in single point with band energies (4 atoms, 7×7×7 k-mesh, bands at 2 k-points): 28 s on 16 vCPUs (AMD EPYC).", "Our DFT code, r²SCAN single point (4 atoms, 6×6×6 k-mesh): 5 s on 4 vCPUs (AMD EPYC).", "Our DFT code, HSE06 single point with band energies (4 atoms, 7×7×7 k-mesh, bands at 2 k-points): 20 s on 16 vCPUs (AMD EPYC).", "Our DFT code, r²SCAN single point with band energies (4 atoms, 7×7×7 k-mesh, bands at 4 k-points): 5 s on 4 vCPUs (AMD EPYC).", "Our DFT code, r²SCAN DFPT Γ-point phonons, permittivity and Born charges with their ground state (4 atoms, 9×9×9 k-mesh, further k-points of its own for the field's response): 31 s on 4 vCPUs (AMD EPYC).", "pydefect, finite-size charge corrections, 10 runs: 2 to 3 s each on 4 vCPUs, summing to 21 s.", "Its runs, timed or not, include those on the perfect crystal, and the semilocal search for the defect's structures."]}}